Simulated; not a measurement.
{"formula": "La2PuN4", "space_group": "Pbam", "property": "electric field gradients and quadrupole couplings", "method": {"name": "r²SCAN", "program": "dft", "known_error": "In our tests on 74 crystals, none a known magnet or with a U, 83 quadrupole couplings lay typically 10% from the measured ones, but small ones can be far off, and in four salts with nearly degenerate d orbitals Fe's Mössbauer splittings were mostly 1.6 to 3 times too large."}, "notes": ["The gradients are for atoms at rest. Vzz is the tensor's principal value of largest size. A coupling is the size of eQVzz/h, for the isotope's tabulated quadrupole moment Q (Stone, IAEA, INDC(NDS)-0833, 2021). A site's number counts its element's sites in the structure's order.", "Spin–orbit coupling is left out, which can move the gradients at and beside Pu. In our tests it moved some heavy elements' by next to nothing, and Bi's in Bi₂Se₃ by over half.", "The gradients are those of the magnetic state, whose order, uneven filling of the orbitals or slight distortion can give a site a gradient or an asymmetry that the structure's symmetry forbids. Where it makes a site's atoms differ, the largest is given. An NQR line leaves out the hyperfine field of that order, which would split it.", "The remaining notes are on the crystal's structure and ground state.", "A partly filled 5f shell has several states in r²SCAN, and a calculation can end in one that is up to 0.1 eV per atom above the lowest, with another gap and another ranking of the magnetic orders.", "r²SCAN puts the filled 5f levels of plutonium too high and the empty ones too low, so the real gap may be much wider than r²SCAN's.", "r²SCAN can choose the wrong magnetic order, or give one to a crystal that really has none."], "caution": "Some of these results are doubtful; see the notes after them.", "structure": {"cell": {"a": 6.137, "b": 10.038, "c": 3.64}, "sites": [["La", "4g", 0.0695, 0.3244, 0], ["Pu", "2b", 0, 0, 0.5], ["N", "4g", 0.2275, 0.0474, 0], ["N", "4h", 0.1289, 0.8205, 0.5]], "relaxed_in": "r²SCAN", "starting_structure": "a calculated one from the Alexandria database"}, "values": {"sites": {"La": {"Vzz_1e21_V_per_m2": 10.7, "asymmetry": 0.98, "isotope": "139La", "quadrupole_coupling_size_MHz": 53.2, "highest_NQR_line_MHz": 10.2}, "Pu": {"Vzz_1e21_V_per_m2": null}, "N1": {"Vzz_1e21_V_per_m2": 1.13, "asymmetry": 0.95, "Vzz_axis": "along c", "isotope": "14N", "quadrupole_coupling_size_MHz": 0.558, "highest_NQR_line_MHz": 0.552}, "N2": {"Vzz_1e21_V_per_m2": 0.84, "asymmetry": 0.98, "isotope": "14N", "quadrupole_coupling_size_MHz": 0.416, "highest_NQR_line_MHz": 0.414}}}, "ground_state": {"method": "r²SCAN", "program": "dft", "energy_above_hull_meV_per_atom": 0, "magnetic_order": "antiferromagnetic"}, "notes_on_the_results": {"notes": ["In 10²¹ V/m², Vzz comes out as −61.1 (asymmetry 0.83) at Pu. That isn't given as a value, since the f shell may be partly filled, and this calculation can't be relied on for which of its orbitals are filled.", "By Löwdin's projections, N1's p orbital along the axis of Vzz holds 1.31 electrons, and the two across it 1.33 each on average; N2's p orbital along the axis of Vzz holds 1.26 electrons, and the two across it 1.33 each on average. These counts move charge from anions to cations, so they compare only between sites with like neighbours, and to about 0.03 electron. In our tests an imbalance of under 0.2 electron followed the gradient poorly.", "Where the asymmetry is near 1, Vzz's sign and axis say little.", "The remaining notes are on the crystal's structure and ground state.", "The ground state's moments on plutonium are the spins alone, without the orbital moments that spin–orbit coupling brings. The real moments on plutonium, and their order, may be quite different, or they may vanish."]}, "run_times": {"this_property": ["r²SCAN single point with electric field gradients (28 atoms, 80 k-points, spin-polarised): 73 s on 16 vCPUs (AMD EPYC).", "r²SCAN single point (28 atoms, 80 k-points, spin-polarised): 71 s on 16 vCPUs (AMD EPYC).", "Together these used 38 vCPU-minutes."]}}